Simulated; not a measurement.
{"formula": "Sr3Zn9Al2", "space_group": "Immm", "property": "electric field gradients and quadrupole couplings", "method": {"name": "r²SCAN", "program": "dft", "known_error": "In our tests on 74 crystals, 83 quadrupole couplings of various elements lay typically 10% from the measured ones, and within 25% four times in five, though small ones can be far off."}, "notes": ["The gradients are for atoms at rest. Vzz is the tensor's principal value of largest size. A coupling is the size of eQVzz/h, for the isotope's tabulated quadrupole moment Q (Stone, IAEA, INDC(NDS)-0833, 2021). A site's number counts its element's sites in the structure's order."], "caution": "Some of these results are doubtful; see the notes after them.", "values": {"sites": {"Sr1": {"Vzz_1e21_V_per_m2": -4.75, "asymmetry": 0.9, "isotope": "87Sr", "quadrupole_coupling_size_MHz": 35.1, "highest_NQR_line_MHz": 5.44}, "Sr2": {"Vzz_1e21_V_per_m2": -3.16, "asymmetry": 0.08, "isotope": "87Sr", "quadrupole_coupling_size_MHz": 23.3, "highest_NQR_line_MHz": 3.88}, "Zn1": {"Vzz_1e21_V_per_m2": 2.26, "asymmetry": 0.76, "isotope": "67Zn", "quadrupole_coupling_size_MHz": 6.67, "highest_NQR_line_MHz": 1.83}, "Zn2": {"Vzz_1e21_V_per_m2": 2.8, "asymmetry": 0.47, "isotope": "67Zn", "quadrupole_coupling_size_MHz": 8.27, "highest_NQR_line_MHz": 2.38}, "Zn3": {"Vzz_1e21_V_per_m2": 2.76, "asymmetry": 0.74, "isotope": "67Zn", "quadrupole_coupling_size_MHz": 8.13, "highest_NQR_line_MHz": 2.24}, "Al": {"Vzz_1e21_V_per_m2": 1.39, "asymmetry": 0.73, "Vzz_axis": "along b", "isotope": "27Al", "quadrupole_coupling_size_MHz": 4.91, "highest_NQR_line_MHz": 1.36}}}, "structure": {"cell": {"a": 4.344, "b": 9.862, "c": 13.161}, "sites": [["Sr", "2a", 0, 0, 0], ["Sr", "4i", 0, 0, 0.2953], ["Zn", "2d", 0.5, 0, 0.5], ["Zn", "8l", 0, 0.2846, 0.1249], ["Zn", "8l", 0, 0.3467, 0.3339], ["Al", "4h", 0, 0.1946, 0.5]], "relaxed_in": "r²SCAN", "starting_structure": "a calculated one from the Alexandria database"}, "ground_state": {"method": "r²SCAN", "program": "dft", "energy_above_hull_meV_per_atom": 57, "magnetic_order": "none"}, "notes_on_the_results": {"notes": ["By Löwdin's projections, Al's p orbital along the axis of Vzz holds 0.97 electrons, and the two across it 1.10 each on average. These counts move charge from anions to cations, so they compare only between sites with like neighbours, and to about 0.03 electron. In our tests an imbalance of under 0.2 electron followed the gradient poorly.", "At Sr1, Sr2, Zn1, Zn2 and Zn3, a coarser mesh of k-points may change the gradient by up to a quarter, or by 0.04 × 10²¹ V/m² where it is small.", "Where the asymmetry is near 1, Vzz's sign and axis say little."]}, "run_times": {"this_property": ["r²SCAN single point with electric field gradients, 2 runs (14 atoms): 12 s (324 k-points) and 18 s (675 k-points) on 16 vCPUs (AMD EPYC).", "r²SCAN single point (14 atoms, 324 k-points): 14 s on 16 vCPUs (AMD EPYC).", "Together these used 12 vCPU-minutes."]}}